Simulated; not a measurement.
{"formula": "Tl2HgSnSe4", "space_group": "I-42m", "property": "spin–orbit splittings at the band edges", "method": {"name": "r²SCAN with spin–orbit coupling", "program": "dft", "known_error": "In our tests on 11 semiconductors with no atom heavier than tellurium, r²SCAN's split-off energies were typically 5% under the measured ones (in Carrier and Wei, arXiv:cond-mat/0403409), while its gaps are usually too narrow, and its spin splittings have had only one test against measurement (Sakano et al., arXiv:1205.3005)."}, "notes": ["The bands, and so the gap, were made self-consistent with spin–orbit coupling, with no atom moved.", "Coordinates of k are in the reciprocal axes of the conventional cell.", "The remaining notes are on the crystal's structure and ground state.", "Without spin–orbit coupling, a narrow gap in r²SCAN+rVV10 of a compound of Sb, Te, Hg or Tl can be too wide as well as too narrow."], "structure": {"cell": {"a": 8.029, "c": 6.931}, "sites": [["Tl", "4c", 0, 0.5, 0], ["Hg", "2a", 0, 0, 0], ["Sn", "2b", 0, 0, 0.5], ["Se", "8i", 0.1749, 0.1749, 0.2681]], "relaxed_in": "r²SCAN+rVV10", "starting_structure": "a calculated one from the Materials Project"}, "values": {"r²SCAN_gap_without_the_coupling_eV": 0.83, "r²SCAN_gap_with_the_coupling_eV": 0.75, "valence_top_at": "zone-boundary point k = (1, 0, 0)", "conduction_bottom_at": "zone-boundary point k = (1, 0, 0)", "valence_spin_splitting_meV": 0, "valence_spin_splitting_coefficient_α_eV_Å": "under 0.05", "conduction_spin_splitting_meV": 0, "conduction_spin_splitting_coefficient_α_eV_Å": "under 0.05"}, "measured": ["Measured: band gap 1.26 eV."], "ground_state": {"method": "r²SCAN+rVV10", "program": "dft", "energy_above_hull_meV_per_atom": 0, "magnetic_order": "none"}, "notes_on_the_results": {"notes": ["Without the coupling, neither edge is a threefold level that lies clear of the other bands, so no split-off energy is given.", "Spins at the valence edge: the band's two branches lie within 1 meV of each other. Near the zone-boundary point k = (1, 0, 0) they have no splitting that is linear in k, or one with a coefficient under 0.05 eV Å.", "Spins at the conduction edge: the band's two branches lie within 1 meV of each other. Near the zone-boundary point k = (1, 0, 0) they have no splitting that is linear in k, or one with a coefficient under 0.05 eV Å. The fit gives about 0.041, which is too small to be resolved here."]}, "run_times": {"this_property": ["r²SCAN single point, 2 runs (8 atoms): 9 s (45 k-points) and 14 s (192 k-points) on 4 vCPUs (AMD EPYC).", "r²SCAN single point with band energies, 2 runs (8 atoms, 5×5×5 k-mesh): 12 s (bands at 9 k-points) and 20 s (bands at 60 k-points) on 4 vCPUs (AMD EPYC).", "r²SCAN+SOC single point with band energies (8 atoms, 4×4×4 k-mesh, with a search for the band edges over many further k-points): 35 s on 16 vCPUs (AMD EPYC).", "Together these used 13 vCPU-minutes."]}}